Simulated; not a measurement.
{"formula": "LaPd4Al", "space_group": "Cmmm", "property": "electric field gradients and quadrupole couplings", "method": {"name": "r²SCAN", "program": "our DFT code", "known_error": "In our tests on 74 crystals, 83 quadrupole couplings of various elements lay typically 10% from the measured ones, and within 25% four times in five, though small ones can be far off."}, "notes": ["The gradients are for atoms at rest. Vzz is the tensor's principal value of largest size. A coupling is the size of eQVzz/h, for the isotope's tabulated quadrupole moment Q (Stone, IAEA, INDC(NDS)-0833, 2021). A site's number counts its element's sites in the structure's order."], "caution": "Some of these results are doubtful; see the notes after them.", "values": {"sites": {"La": {"Vzz_1e21_V_per_m2": 10.4, "asymmetry": 0.2, "isotope": "139La", "quadrupole_coupling_size_MHz": 51.8, "highest_NQR_line_MHz": 11.1}, "Pd1": {"Vzz_1e21_V_per_m2": 10.0, "asymmetry": 0.66, "isotope": "105Pd", "quadrupole_coupling_size_MHz": 160, "highest_NQR_line_MHz": 44.8}, "Pd2": {"Vzz_1e21_V_per_m2": -8.4, "asymmetry": 0.04, "isotope": "105Pd", "quadrupole_coupling_size_MHz": 134, "highest_NQR_line_MHz": 40.2}, "Al": {"Vzz_1e21_V_per_m2": 2.73, "asymmetry": 0.88, "Vzz_axis": "along a", "isotope": "27Al", "quadrupole_coupling_size_MHz": 9.66, "highest_NQR_line_MHz": 2.61}}}, "structure": {"cell": {"a": 5.646, "b": 8.724, "c": 4.428}, "sites": [["La", "2a", 0, 0, 0], ["Pd", "4f", 0.25, 0.25, 0.5], ["Pd", "4i", 0, 0.3408, 0], ["Al", "2c", 0.5, 0, 0.5]], "relaxed_in": "r²SCAN", "starting_structure": "a guess, made by putting other elements into another crystal's structure, and relaxing or resizing it with learned potentials"}, "ground_state": {"method": "r²SCAN", "program": "our DFT code", "energy_above_hull_meV_per_atom": 2, "magnetic_order": "none"}, "notes_on_the_results": {"notes": ["By Löwdin's projections, Al's p orbital along the axis of Vzz holds 0.66 electrons, and the two across it 0.82 each on average. These counts move charge from anions to cations, so they compare only between sites with like neighbours, and to about 0.03 electron. In our tests an imbalance of under 0.2 electron followed the gradient poorly.", "The gradient at Pd1 and Pd2 is what is left of large parts that cancel. In our repeats of gradients over 0.3 × 10²¹ V/m² that passed our other checks, our DFT code's and VASP's sizes differed by over a quarter at 3 of 36 sites of Pd and 12 of 55 of Pt.", "At La, Pd1 and Pd2, a coarser mesh of k-points may change the gradient by up to a quarter, or by 0.04 × 10²¹ V/m² where it is small.", "Where the asymmetry is near 1, Vzz's sign and axis say little."]}, "run_times": {"this_property": ["Our DFT code, r²SCAN single point with electric field gradients (6 atoms, 3,840 k-points): 19 s on 16 vCPUs (AMD EPYC).", "Our DFT code, r²SCAN single point with electric field gradients (6 atoms, 1,728 k-points): 39 s on 4 vCPUs (AMD EPYC).", "Our DFT code, r²SCAN single point (6 atoms, 768 k-points): 24 s on 4 vCPUs (AMD EPYC).", "Together these used 9.3 vCPU-minutes."]}}